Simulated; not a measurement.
{"formula": "MnNiSb", "space_group": "F-43m", "property": "sound speeds, the Debye temperature, and rough estimates of the thermal conductivity", "method": {"name": "Christoffel's equation for sound, starting from the crystal as relaxed in vdW-DF2", "program": "VASP 6.6.1", "run_in": "vdW-DF2", "by_quantity": ["Debye temperature, longitudinal speed of sound, transverse speed of sound: vdW-DF2, from the elastic constants"], "in_general": "The elastic constants, from strained cells in the ground state's own method, give the speeds and the Debye temperature. Cahill's model gives the conductivity of a glass, and Slack's formula a rough one for the crystal, with no scattering calculated and the anharmonicity guessed from Poisson's ratio. In our test on 51 measured crystals, with r²SCAN's elastic constants, Slack's was typically off by a factor of 2.6, either way. The ground state's own program gives the stresses. Our own scripts fit the elastic constants to them, and apply the published formulas."}, "values": {"longitudinal_sound_speed_of_a_polycrystal_in_km/s": 4.32, "shear_sound_speed_of_a_polycrystal_in_km/s": 2.25, "Debye_mean_of_the_sound_speeds_in_km/s": 2.51, "highest_sound_speed_in_any_direction_in_km/s": 4.44, "lowest_sound_speed_in_any_direction_in_km/s": 2.02, "acoustic_impedance_of_a_polycrystal_in_MRayl": 29.8, "Debye_temperature_from_the_elastic_constants_in_K": 281, "least_lattice_thermal_conductivity_at_300_K_by_Cahill's_model_in_W/(m_K)": 0.65, "lattice_thermal_conductivity_at_300_K_by_Slack's_formula_in_W/(m_K)": null}, "structure": {"cell": {"a": 6.094}, "sites": [["Mn", "4a", 0, 0, 0], ["Ni", "4c", 0.25, 0.25, 0.25], ["Sb", "4b", 0.5, 0.5, 0.5]], "relaxed_in": "vdW-DF2", "starting_structure": "a measured one from the Crystallography Open Database"}, "notes_on_the_results": {"notes": ["Sound, from the elastic constants by VASP's vdW-DF2: in a polycrystal 4.32 km/s lengthwise and 2.25 in shear, from a bulk modulus of 82.0 GPa, a shear modulus of 35.0 GPa and a density of 6.91 g/cm³. Its acoustic impedance is 29.8 MRayl.", "The three waves' speeds in km/s are 4.16, 2.42 and 2.42 along a. Over all directions they range from 2.02 to 4.44.", "Debye temperature: 281 K, from a mean speed of 2.51 km/s, which is over the single crystal's directions and weights the slowest waves most.", "Cahill's model gives 0.65 W/(m K) at 300 K for the conductivity that its lattice would have as a glass, which is roughly the least that it could have.", "In vdW-DF2 it is a metal, whose electrons carry and scatter heat, so Slack's estimate is left out."]}, "run_times": {"this_calculation": ["The learned potential PET-OMat, finite-difference Hessian to precondition DFT's relaxation, 3 runs (3 atoms): 1 to 10 s each on 4 vCPUs (Intel Xeon), summing to 20 s.", "VASP, vdW-DF2 relaxation in a fixed cell for the elastic constants, 3 runs (3 atoms, 17×17×17 k-mesh, spin-polarised): from 2.0 min (1 step) to 24 min (3 steps) on 16 vCPUs, summing to 43 min.", "Together these used 11 vCPU-hours."]}}